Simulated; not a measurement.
{"formula": "C14H17NO2", "space_group": "P2_1", "property": "band gap", "method": {"name": "HSE06, without phonons or spin–orbit coupling, but for the values that name the coupling", "program": "dft", "known_error": "In our tests on crystals of molecules or rare-gas atoms, HSE06's gap was 2 to 4.6 eV narrower than our G₀W₀'s and 3.8 narrower than one measured band gap, though 0.3 above one edge of absorption."}, "notes": ["HSE06's band edges were sought on its k-mesh, at points where the ground state's bands lie at or near their edges, and where its own levels pointed to a narrower gap. So a place that symmetry doesn't fix is usually taken from those bands, and is only rough.", "Coordinates of k are in the reciprocal axes of the conventional cell."], "structure": {"cell": {"a": 7.388, "b": 8.125, "c": 10.024, "beta": 106.43}, "sites": [["C", "2a", 0.0236, 0, 0.0614], ["C", "2a", 0.0227, 0.5725, 0.7169], ["C", "2a", 0.0774, 0.5824, 0.8614], ["C", "2a", 0.133, 0.9765, 0.3497], ["C", "2a", 0.13, 0.6569, 0.6295], ["C", "2a", 0.1788, 0.9046, 0.129], ["C", "2a", 0.2329, 0.8918, 0.2732], ["C", "2a", 0.2202, 0.9319, 0.7278], ["C", "2a", 0.2543, 0.5363, 0.5749], ["C", "2a", 0.3441, 0.1784, 0.8763], ["C", "2a", 0.3753, 0.0617, 0.766], ["C", "2a", 0.4119, 0.3645, 0.308], ["C", "2a", 0.4267, 0.4882, 0.1975], ["C", "2a", 0.4578, 0.7237, 0.6936], ["H", "2a", 0.0166, 0.51, 0.0512], ["H", "2a", 0.0299, 0.7183, 0.5418], ["H", "2a", 0.1774, 0.9692, 0.4624], ["H", "2a", 0.1993, 0.6562, 0.913], ["H", "2a", 0.183, 0.4903, 0.4716], ["H", "2a", 0.1993, 0.2238, 0.8484], ["H", "2a", 0.2574, 0.8409, 0.0685], ["H", "2a", 0.2988, 0.4338, 0.6487], ["H", "2a", 0.2678, 0.3194, 0.2902], ["H", "2a", 0.3531, 0.8173, 0.3275], ["H", "2a", 0.3226, 0.5857, 0.1894], ["H", "2a", 0.3544, 0.1317, 0.6686], ["H", "2a", 0.3722, 0.1163, 0.9769], ["H", "2a", 0.3938, 0.4285, 0.0953], ["H", "2a", 0.4389, 0.284, 0.8883], ["H", "2a", 0.4565, 0.4226, 0.4106], ["H", "2a", 0.4818, 0.1407, 0.218], ["O", "2a", 0.0542, 0.9661, 0.7165], ["O", "2a", 0.4144, 0.6308, 0.5695], ["N", "2a", 0.2709, 0.7776, 0.7014]], "relaxed_in": "r²SCAN+rVV10", "starting_structure": "a measured one from the Crystallography Open Database"}, "values": {"band_gap_eV": 5.55, "gap_type": "indirect", "valence_top_at": "zone-boundary point k = (0, 0, 0.5)", "conduction_bottom_at": "zone-boundary point k = (0.5, 0, −0.5)", "least_direct_gap_eV": 5.59, "least_direct_gap_at": "near k = (0.11, 0, −0.33)", "band_gap_with_spin_orbit_eV": 5.55}, "ground_state": {"method": "r²SCAN+rVV10", "program": "dft", "energy_above_hull_meV_per_atom": 150, "band_gap_eV": 4.59, "magnetic_order": "none"}, "notes_on_the_results": {"notes": ["Spin–orbit coupling doesn't change the gap in r²SCAN on this structure, and so is taken not to change HSE06's.", "The remaining notes are on the crystal's structure and ground state.", "Its volume ends 8% smaller than in the measured structure from which it began. The calculation leaves out thermal and zero-point expansion."]}, "run_times": {"this_property": ["HSE06 single point with band energies (68 atoms, 12 k-points, bands at 7 k-points): 43 s on 16 vCPUs (Intel Xeon).", "r²SCAN single point, 2 runs (68 atoms): 16 s (3×3×3 k-mesh) and 31 s (72 k-points) on 16 vCPUs (Intel Xeon).", "r²SCAN single point with band energies, 3 runs (68 atoms, 3×3×3 k-mesh): from 22 s (bands at 11 k-points) to 60 s (bands at 69 k-points) on 16 vCPUs (Intel Xeon), summing to 2.0 min.", "r²SCAN+SOC single point with band energies (68 atoms, 3×3×3 k-mesh, with a search for the band edges over many further k-points): 3.7 min on 16 vCPUs (Intel Xeon).", "Together these used 1.9 vCPU-hours.", "Of these, the runs added for a study of the band edges with spin–orbit coupling (methods run: r²SCAN, r²SCAN+SOC) used 1.7 vCPU-hours.", "A calculation may also rest on runs that weren't added for it."]}}